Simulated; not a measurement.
{"formula": "RbKNa2Se2", "space_group": "P4mm", "property": "spin–orbit splittings at the band edges", "method": {"name": "r²SCAN with spin–orbit coupling", "program": "dft", "known_error": "In our tests on 11 semiconductors with no atom heavier than tellurium, r²SCAN's split-off energies were typically 5% under the measured ones (in Carrier and Wei, arXiv:cond-mat/0403409), while its gaps are usually too narrow, and its spin splittings have had only one test against measurement (Sakano et al., arXiv:1205.3005)."}, "notes": ["The bands, and so the gap, were made self-consistent with spin–orbit coupling, with no atom moved.", "The remaining notes are on the crystal's structure and ground state.", "The gap in r²SCAN+rVV10 is typically 20 to 30% too narrow, by our tests."], "values": {"r²SCAN_gap_without_the_coupling_eV": 2.67, "r²SCAN_gap_with_the_coupling_eV": 2.55, "valence_top_at": "Z", "conduction_bottom_at": "Γ", "valence_spin_splitting_meV": 0, "valence_spin_splitting_coefficient_α_eV_Å": "under 0.05", "conduction_spin_splitting_meV": 0, "conduction_spin_splitting_coefficient_α_eV_Å": "under 0.05"}, "structure": {"cell": {"a": 4.776, "c": 7.732}, "sites": [["Rb", "1a", 0, 0, 0], ["K", "1b", 0.5, 0.5, 0.2994], ["Na", "2c", 0.5, 0, 0.6495], ["Se", "1a", 0, 0, 0.4359], ["Se", "1b", 0.5, 0.5, 0.8644]], "relaxed_in": "r²SCAN+rVV10", "starting_structure": "a calculated one from the Open Quantum Materials Database"}, "ground_state": {"method": "r²SCAN+rVV10", "program": "dft", "energy_above_hull_meV_per_atom": 9, "magnetic_order": "none"}, "notes_on_the_results": {"notes": ["Without the coupling, neither edge is a threefold level that lies clear of the other bands, so no split-off energy is given.", "Spins at the valence edge: the band's two branches lie within 1 meV of each other. Near Z they have no splitting that is linear in k, or one with a coefficient under 0.05 eV Å.", "Spins at the conduction edge: the band's two branches lie within 1 meV of each other. Near Γ they have no splitting that is linear in k, or one with a coefficient under 0.05 eV Å."]}, "run_times": {"this_property": ["r²SCAN single point, 2 runs (6 atoms): 5 s (75 k-points) and 7 s (216 k-points) on 4 vCPUs.", "r²SCAN single point with band energies, 2 runs (6 atoms, 75 k-points): 9 s (bands at 11 k-points) and 27 s (bands at 59 k-points) on 4 vCPUs (Intel Xeon).", "r²SCAN+SOC single point with band energies (6 atoms, 75 k-points, with a search for the band edges over many further k-points): 26 s on 16 vCPUs (Intel Xeon).", "Together these used 10 vCPU-minutes."]}}